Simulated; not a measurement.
{"formula": "K2NaPbF6", "space_group": "P2_1/c", "property": "orbital make-up of the electronic states", "method": {"name": "r²SCAN, with Löwdin's projections of the states", "program": "our DFT code", "known_error": "In our tests on 61 crystals, our DFT code and VASP agreed within 0.05 eV on a centre and 1 point on a share nine times in ten, but another choice of orbitals often changes a share by 10 to 60% of itself, and typically moves a centre by 0.1 eV, or by 0.3 for an early metal's d and 0.7 for a metal's p."}, "notes": ["Our DFT code projects the states on free atoms' orbitals, made orthogonal by Löwdin's method, and our own script averages over energy, so counts and shares are approximate.", "A shell's centre is the mean energy of the middle 80% of its filled states, over all its element's atoms, and its marks are the means around their 10% and 90% points. Its count includes its share of the bonds, so a formally empty shell has one too.", "What a shell has below the lowest energy that is counted, as in the 2s bands of N, O and F, is left out, so its count can be short.", "Energies are from the valence-band top, and states are counted down to −12 eV, or −17 for K 3p and Pb 6s. A shell may have gaps between its marks, so its centre is a mean and needn't be a level. Weight in a distant band can pull a mark far out, and the centre too.", "The shares of the highest filled and the lowest empty state are means over any states that are degenerate with them. Those within 0.3 eV can differ, since a flatter band nearby can outweigh that state.", "The rest of the states lies in shells that aren't named, such as most elements' outer s, or in no orbital, as between the atoms. Most metals' empty p shells aren't projected on, so their neighbours' counts and shares take in part of that weight.", "These states are calculated without spin–orbit coupling, which would split Pb 6p.", "The remaining notes are on the crystal's structure and ground state.", "r²SCAN can choose the wrong magnetic order, or give one to a crystal that really has none."], "caution": "The crystal's structure or ground state is in some doubt; see the notes after the results.", "values": {"filled_shells": {"K 3p": {"electrons_per_atom": 6.0, "centre_eV": -12.15, "lower_mark_eV": -12.2, "upper_mark_eV": -12.1}, "Pb 6s": {"electrons_per_atom": 1.4, "centre_eV": -6.06, "lower_mark_eV": -8.1, "upper_mark_eV": -0.1}, "Pb 6p": {"electrons_per_atom": 0.7, "centre_eV": -4.71, "lower_mark_eV": -5.0, "upper_mark_eV": -4.2}, "F 2p": {"electrons_per_atom": 5.7, "centre_eV": -3.59, "lower_mark_eV": -4.8, "upper_mark_eV": -3.1}}, "shares_within_0.3_eV_of_the_valence_band_top_percent": {"F 2p": 53, "Pb 6s": 40, "the rest": 7}, "shares_within_0.3_eV_of_the_conduction_band_bottom_percent": {"F 2p": 53, "Pb 6s": 41, "the rest": 7}, "shares_of_the_highest_filled_state_percent": {"F 2p": 54, "Pb 6s": 44, "the rest": 2}, "shares_of_the_lowest_empty_state_percent": {"F 2p": 50, "Pb 6s": 37, "the rest": 13}}, "structure": {"cell": {"a": 6.134, "b": 6.287, "c": 10.604, "beta": 124.77}, "sites": [["K", "4e", 0.2347, 0.049, 0.7484], ["Na", "2a", 0, 0, 0], ["Pb", "2d", 0.5, 0, 0.5], ["F", "4e", 0.1625, 0.2042, 0.4545], ["F", "4e", 0.2486, 0.7112, 0.4509], ["F", "4e", 0.3411, 0.0313, 0.2515]], "relaxed_in": "r²SCAN", "starting_structure": "a calculated one from the Alexandria database"}, "ground_state": {"method": "r²SCAN", "program": "our DFT code", "energy_above_hull_meV_per_atom": 56, "magnetic_order": "antiferromagnetic"}, "notes_on_the_results": {"notes": ["The highest energy at which K 3p holds most of the states is −12.06 eV, and the next band begins 3.90 eV above that.", "The remaining notes are on the crystal's structure and ground state.", "In r²SCAN, a gap as narrow as this crystal's is often half the real one, or less.", "By the formula's charges, its Pb has a partly filled s shell, so in the real crystal those ions may split into two valences, and have no moments. In our tests the lowest forms of BaBiO₃, SrBiO₃ and BiO₂ had two Bi sites and no moments."]}, "run_times": {"this_property": ["Our DFT code, r²SCAN single point with density of states (20 atoms, 100 k-points, 567-point k-mesh for the density of states, spin-polarised): 4.0 min on 16 vCPUs (Intel Xeon)."]}}